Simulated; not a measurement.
{"conductor": "Mo (bcc)", "boundary": "Σ5 (001) twist boundary", "disorientation_deg": 36.9, "guest": "H", "series": ["The resistance that guests add to the Σ5 (001) twist boundary of Mo (bcc)", "The resistance that H adds to conductors' grain boundaries"], "method": "Landauer transmission at zero bias between two semi-infinite perfect crystals, from plane-wave PAW DFT in our DFT code, in r²SCAN, PBEsol and LAK (the meta-GGA of Lebeda, Aschebrock and Kümmel), all on one structure. The junction's potential comes from a slab of 167 atoms, with about 15 Å or more of each crystal, k-points that span 38 Å or more, a Gaussian smearing of 0.1 eV and no search for lower electronic states. Each crystal's potential comes from a bulk run of its own. The plane waves fade out smoothly around 510 eV in r²SCAN, 480 eV in PBEsol and 570 eV in LAK. The conductance per area, G, is averaged over the electrons' energies at 300 K, with the atoms at rest, and is summed over 600 inequivalent k-points in r²SCAN, which the program refined. With G₁ and G₂ the perfect crystals' ballistic conductances, the specific resistance is 1/G − (1/G₁ + 1/G₂)/2, a formula that takes the arriving electrons' directions to be randomised. 1 fΩ m² is 10⁻¹⁵ Ω m². Those sizes and methods are of the cell with 2.01 guests per nm². The clean boundary has the same cutoffs, in its own repeat.", "structure_found_by": "The clean boundary is flat, ordered and at 0 K. 1,030 trials on interatomic potentials, ranked by the learned potential PET-MAD, proposed its forms. r²SCAN relaxed the best in a periodic bicrystal, whose boundaries are about 13 Å apart, and this is the lowest that ended soundly, or the simplest that ties with it. It was then set between two perfect crystals at r²SCAN's lattice, which were held at the offset of that bicrystal's grains, and r²SCAN relaxed the 21 Å between them again, in a slab with about 7 Å or more of each. At 1.01 guests per nm², a learned potential proposed the guest's sites, r²SCAN relaxed 8 of them, and the lowest sound one was taken. Each denser cell starts from that site in a smaller repeat, with no new search, so it needn't be the lowest form at its coverage, and whether it would form wasn't calculated. Every cell was relaxed as a bicrystal with guests at one of its two boundaries, whose grains could part and slide, and then between perfect crystals as the clean one was. The guests are an ordered array, and not a random one. The dilute guest had no moment over 0.1 μB, so no cell has spin.", "tests": "On 15 ordered grain boundaries in 11 conductors, 25 Å of each crystal in the slab changed the resistance by at most 0.5%. Relaxing a region about 10 Å thicker around each of those boundaries changed its resistance by at most 2%. As a second code, SIESTA with TBtrans repeated 200 of our smaller ordered boundaries in PBEsol, on the same structures and by the same formula. Of those, 95 had a guest, and 183 were drawn at random. It gave no result on 2 more. Our DFT code's whole resistance differed from SIESTA's by a median 1.3%, and by at most 20%. In seven null tests, in which the guest was the host's own atom in a shaken supercell, the resistance came within 1.5% of the clean boundary's, and our margin for a real change is twice that. Without the refined run, what the guests add in the main method moved by a median 0.2% of the clean boundary's resistance, and by at most 3%, in 51 cells of 19 cases. A null test at copper's coherent twin was then 3.6% off, so without that run the margin is 7% at a boundary that reflects under a tenth.", "lab_check": "We found no usable measurement of what a known amount of an impurity adds to a boundary's resistance. On elemental metals' clean boundaries this method missed its lab check, as in earlier studies, since real polycrystals resisted up to several times as much.", "the_dilute_site": {"about": "In r²SCAN, PBEsol and RPBE, on r²SCAN's structures, scaled to each method's lattice, at a fixed length and at 0 K. A negative energy favours the boundary over the guest's lowest site in the bulk. In 20 tests, twice the area moved such an energy by about 0.04 eV on average (3 to 6% of the mean size), and by 0.2 eV at most. The lab check above isn't of these energies.", "sort": "an added atom", "distance_from_the_boundary's_plane_A": 0.2, "segregation_energy_eV": {"r²SCAN": -0.91, "PBEsol": -0.97, "RPBE": -0.87}}, "by_coverage": [{"guests_per_nm2": 1.01, "guests'_spacing_along_their_rows_and_between_those_A": [10.0, 9.9], "doubts": ["Some of these results are doubtful; see the notes after them."], "results": {"r²SCAN": {"specific_resistance_fOhm_m2": 1.15, "conductance_per_fOhm_m2": 0.5112, "perfect_crystal's_ballistic_conductance_per_fOhm_m2": 1.24, "percent_of_channels_reflected": 58.7, "percent_that_must_reflect_for_want_of_a_channel_at_the_same_wavevector_of_this_cell": 4.0, "program's_estimate_of_the_k_sum's_error_in_the_conductance_percent": 0.8}, "PBEsol": {"specific_resistance_fOhm_m2": 1.1, "conductance_per_fOhm_m2": 0.5308, "perfect_crystal's_ballistic_conductance_per_fOhm_m2": 1.27, "percent_of_channels_reflected": 58.3, "percent_that_must_reflect_for_want_of_a_channel_at_the_same_wavevector_of_this_cell": 4.0, "program's_estimate_of_the_k_sum's_error_in_the_conductance_percent": 0.7}, "LAK": {"specific_resistance_fOhm_m2": 1.23, "conductance_per_fOhm_m2": 0.4845, "perfect_crystal's_ballistic_conductance_per_fOhm_m2": 1.2, "percent_of_channels_reflected": 59.5, "percent_that_must_reflect_for_want_of_a_channel_at_the_same_wavevector_of_this_cell": 3.0, "program's_estimate_of_the_k_sum's_error_in_the_conductance_percent": 0.9}}, "clean_boundary's_specific_resistance_fOhm_m2": {"r²SCAN": 1.12, "PBEsol": 1.07, "LAK": 1.19}, "added_resistance_fOhm_m2": {"r²SCAN": 0.03, "PBEsol": 0.03, "LAK": 0.04}, "added_as_percent_of_the_clean": {"r²SCAN": 3, "PBEsol": 3, "LAK": 3}, "agreement": "The change is within our margin of 3% in some of the methods.", "in_r²SCAN": {"guest's_neighbours_within_1.25_times_its_shortest_bonds_A": {"Mo": [2.06, 2.07, 2.1, 2.14, 2.15, 2.44, 2.58]}, "widening_over_the_clean_boundary_A": 0.02, "grains'_slide_from_the_start_A": 0.0, "largest_change_in_a_distance_under_3.5_A_from_the_start_A": 0.02, "guest's_Bader_charge_e": -0.46}, "notes_on_the_results": {"doubts": ["In r²SCAN and PBEsol and LAK this cell or the clean one lacks the second, refined self-consistent run, so their difference is less sure.", "In the transmission's longer slab r²SCAN leaves a force of 0.11 eV/Å on a relaxed atom."]}}, {"guests_per_nm2": 2.01, "guests'_spacing_along_their_rows_and_between_those_A": [7.0, 7.1], "doubts": ["Some of these results are doubtful; see the notes after them."], "results": {"r²SCAN": {"specific_resistance_fOhm_m2": 1.21, "conductance_per_fOhm_m2": 0.4959, "perfect_crystal's_ballistic_conductance_per_fOhm_m2": 1.24, "percent_of_channels_reflected": 59.9, "percent_that_must_reflect_for_want_of_a_channel_at_the_same_wavevector_of_this_cell": 7.0, "program's_estimate_of_the_k_sum's_error_in_the_conductance_percent": 0.9}, "PBEsol": {"specific_resistance_fOhm_m2": 1.15, "conductance_per_fOhm_m2": 0.5168, "perfect_crystal's_ballistic_conductance_per_fOhm_m2": 1.27, "percent_of_channels_reflected": 59.4, "percent_that_must_reflect_for_want_of_a_channel_at_the_same_wavevector_of_this_cell": 7.0, "program's_estimate_of_the_k_sum's_error_in_the_conductance_percent": 0.7}, "LAK": {"specific_resistance_fOhm_m2": 1.3, "conductance_per_fOhm_m2": 0.469, "perfect_crystal's_ballistic_conductance_per_fOhm_m2": 1.2, "percent_of_channels_reflected": 60.8, "percent_that_must_reflect_for_want_of_a_channel_at_the_same_wavevector_of_this_cell": 6.0, "program's_estimate_of_the_k_sum's_error_in_the_conductance_percent": 0.8}}, "clean_boundary's_specific_resistance_fOhm_m2": {"r²SCAN": 1.12, "PBEsol": 1.07, "LAK": 1.19}, "added_resistance_fOhm_m2": {"r²SCAN": 0.09, "PBEsol": 0.08, "LAK": 0.11}, "added_as_percent_of_the_clean": {"r²SCAN": 8, "PBEsol": 7, "LAK": 9}, "agreement": "All 3 methods with a value have it raise the resistance, by 7% to 9%.", "in_r²SCAN": {"guest's_neighbours_within_1.25_times_its_shortest_bonds_A": {"Mo": [2.05, 2.07, 2.1, 2.14, 2.15, 2.45]}, "widening_over_the_clean_boundary_A": 0.03, "grains'_slide_from_the_start_A": 0.01, "largest_change_in_a_distance_under_3.5_A_from_the_start_A": 0.08, "guest's_Bader_charge_e": -0.46}, "notes_on_the_results": {"doubts": ["In r²SCAN and PBEsol and LAK this cell or the clean one lacks the second, refined self-consistent run, so their difference is less sure.", "In the transmission's longer slab r²SCAN leaves a force of 0.11 eV/Å on a relaxed atom."]}}], "the_boundary": {"about": "In r²SCAN, for the clean boundary in the periodic bicrystal. A bond joins atoms within 3.8 Å. An atom is disturbed if its neighbours lie, as a root mean square, over a tenth of the shortest bond from their places in either grain.", "lattice_constants_A": [3.151, 3.151, 3.151], "energy_J_m2": 2.285, "excess_volume_A3_per_A2": 0.18, "repeat's_area_A2": 49.6, "the_boundary's_plane_is": "no mirror or glide plane", "disturbed_atoms_per_nm2": 36.3, "net_bonds_missing_per_nm2": 8.1, "shortest_distances_A": {"bicrystal": {"Mo–Mo": 2.51}, "bulk": {"Mo–Mo": 2.73}}}, "structure_at_2.01_guests_per_nm2": {"guest's_place_among_the_atoms_between_counted_from_0": 32, "repeat_in_the_plane_A": [[4.9818, -4.9818, 0.0], [4.9818, 4.9818, 0.0]], "lower_crystal": {"fills_the_heights_below_A": 2.611, "vectors_A": [[2.9891, -0.9964, 0.0], [0.9964, 2.9891, 0.0], [-1.9927, -0.9964, 1.5754]], "atoms_A": [["Mo", 1.496, -0.499, 6.55]]}, "atoms_between_A": [["Mo", 5.482, 1.494, 3.402], ["Mo", 1.495, -0.5, 3.404], ["Mo", 2.494, 2.489, 3.407], ["Mo", 8.47, 0.498, 3.407], ["Mo", 4.487, -1.495, 3.404], ["Mo", 3.487, 0.499, 4.966], ["Mo", 4.487, 3.486, 4.976], ["Mo", 5.482, -3.488, 4.963], ["Mo", 6.478, -0.5, 4.976], ["Mo", 2.495, -2.494, 4.965], ["Mo", 1.493, -0.499, 6.55], ["Mo", 4.49, -1.496, 6.549], ["Mo", 5.483, 1.493, 6.551], ["Mo", 2.494, 2.494, 6.562], ["Mo", 8.471, 0.492, 6.561], ["Mo", 5.483, -3.488, 8.097], ["Mo", 3.484, 0.498, 8.108], ["Mo", 2.5, -2.493, 8.106], ["Mo", 6.477, -0.49, 8.156], ["Mo", 4.489, 3.476, 8.154], ["Mo", 1.477, -0.496, 9.677], ["Mo", 4.507, -1.497, 9.675], ["Mo", 5.482, 1.493, 9.684], ["Mo", 8.457, 0.454, 9.713], ["Mo", 7.491, -2.453, 9.717], ["Mo", 5.481, -3.486, 11.133], ["Mo", 2.601, -2.41, 11.161], ["Mo", 3.384, 0.416, 11.174], ["Mo", 4.678, 3.327, 11.387], ["Mo", 6.281, -0.339, 11.395], ["Mo", 8.505, 0.244, 12.684], ["Mo", 7.44, -2.239, 12.688], ["H", 2.874, -1.216, 12.924], ["Mo", 1.255, 0.034, 13.228], ["Mo", 4.728, -2.026, 13.237], ["Mo", 6.764, 2.069, 13.495], ["Mo", 4.199, 0.929, 13.5], ["Mo", 6.108, -0.123, 14.85], ["Mo", 4.845, 3.102, 14.85], ["Mo", 1.94, 1.903, 15.053], ["Mo", 4.032, -3.904, 15.054], ["Mo", 2.99, -0.996, 15.052], ["Mo", 6.939, 1.989, 16.521], ["Mo", 4.018, 0.995, 16.525], ["Mo", 7.968, -1.001, 16.525], ["Mo", 4.976, -1.982, 16.539], ["Mo", 0.998, -0.018, 16.54], ["Mo", 4.97, 2.987, 18.078], ["Mo", 5.986, -0.006, 18.078], ["Mo", 3.984, -3.986, 18.116], ["Mo", 1.99, 1.984, 18.116], ["Mo", 2.987, -1.001, 18.113], ["Mo", 6.97, 1.987, 19.666], ["Mo", 7.969, -1.001, 19.671], ["Mo", 3.987, 0.993, 19.666], ["Mo", 4.979, -1.994, 19.675], ["Mo", 0.996, -0.007, 19.675], ["Mo", 5.977, -0.006, 21.25], ["Mo", 4.98, 2.985, 21.251], ["Mo", 3.982, -3.987, 21.257], ["Mo", 2.987, -1.001, 21.258], ["Mo", 1.993, 1.985, 21.258], ["Mo", 4.98, -1.996, 22.822], ["Mo", 3.984, 0.993, 22.82], ["Mo", 7.97, -1.001, 22.824], ["Mo", 6.973, 1.987, 22.819], ["Mo", 0.995, -0.005, 22.822]], "upper_crystal": {"fills_the_heights_above_A": 23.613, "vectors_A": [[2.9891, 0.9964, 0.0], [-0.9964, 2.9891, 0.0], [-0.9964, -1.9927, 1.5754]], "atoms_A": [["Mo", 6.973, 1.989, 19.675]]}}, "run_times": ["r²SCAN relaxation between two leads, in our DFT code (106 atoms): 16 s on one H200.", "r²SCAN relaxation of a bicrystal and its third vector, in our DFT code, 4 runs (82 to 165 atoms): 68 to 234 s each on 32 vCPUs (AMD EPYC, AMD EPYC 9755, Intel Xeon).", "r²SCAN relaxation between two leads, in our DFT code, 2 runs (107 to 213 atoms): 458 to 1,166 s each on 32 vCPUs (AMD EPYC 9755, Intel Xeon).", "r²SCAN transmission in our DFT code, 3 runs (166 to 333 atoms): 203 to 774 s each on one H100.", "PBEsol transmission in our DFT code, 3 runs (166 to 333 atoms): 220 to 717 s each on one H100.", "LAK transmission in our DFT code, 3 runs (166 to 333 atoms): 234 to 815 s each on one H100."]}